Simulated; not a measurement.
{"formula": "FeGe", "space_group": "P2_13", "property": "relaxed structure and ground state", "method": {"name": "r²SCAN+rVV10", "program": "dft", "in_general": "The crystal is relaxed with density functional theory in a plane-wave PAW code, using r²SCAN+rVV10, with spin. That is r²SCAN, a meta-GGA functional, with the nonlocal rVV10 term for dispersion forces. DFT starts from a learned potential's guess (PET-MAD or PET-OMat) where that lies near the starting structure, and from the starting structure too where the guess goes far. A few collinear magnetic orders are tried wherever a moment survives, and the relaxation keeps the starting symmetry unless such an order lowers it. All this is at 0 K, for perfectly ordered crystals, without zero-point energy, spin–orbit coupling or a Hubbard U.", "caveats": ["In our tests, without rVV10, r²SCAN made most magnetic metals' net moments too large, a few by over half. A weak moment can be several times too large, and even a large one may not be real.", "r²SCAN puts the magnetic metals Cr, Fe and Co too low in energy beside many of their compounds, so one that has been made can seem unstable, most of all where that element is among its competing phases. In our tests, the formation energies of CoSb, Co₂P, Zr₂Co, HfCo₂, FeGe, FeSi and Cr₃Si lay about 0.1 to 0.2 eV per atom above measured ones, but those of Pt's alloys with Cr or Fe (CrPt₃, FePt, FePt₃ and Fe₃Pt) lay about as far below."]}, "notes": ["r²SCAN puts the magnetic metals Cr, Fe and Co too low in energy beside many of their compounds, so one that has been made can seem unstable, most of all where that element is among its competing phases. In our tests, the formation energies of CoSb, Co₂P, Zr₂Co, HfCo₂, FeGe, FeSi and Cr₃Si lay about 0.1 to 0.2 eV per atom above measured ones, but those of Pt's alloys with Cr or Fe (CrPt₃, FePt, FePt₃ and Fe₃Pt) lay about as far below.", "In our tests, without rVV10, r²SCAN made most magnetic metals' net moments too large, a few by over half. A weak moment can be several times too large, and even a large one may not be real."], "structure": {"cell": {"a": 4.663}, "sites": [["Fe", "4a", 0.1139, 0.1139, 0.1139], ["Ge", "4a", 0.407, 0.407, 0.407]], "relaxed_in": "r²SCAN+rVV10", "starting_structure": "a measured one from the Crystallography Open Database", "before_relaxation": {"space_group": "P2_13", "cell": {"a": 4.689}, "sites": [["Fe", "4a", 0.115, 0.115, 0.115], ["Ge", "4a", 0.408, 0.408, 0.408]]}}, "values": {"volume_Å3_per_atom": 12.67, "density_g_per_cm3": 8.42, "formation_energy_eV_per_atom": 0.081, "cohesive_energy_eV_per_atom": 4.41, "band_gap_eV": 0.0, "magnetic_order": "antiferromagnetic", "net_spin_moment_μB_per_formula_unit": 0.0, "largest_atomic_spin_moment_μB": 1.98}, "measured": ["Measured at an unlisted temperature: a = 4.689 Å (Lebech et al., Journal of Physics: Condensed Matter 1, 6105, 1989; COD 1524803). The relaxed volume is 1.6% smaller. In the measured cell, the relaxed fractional coordinates put every atom within 0.01 Å of its measured place."], "notes_on_the_results": {"notes": ["Relaxed FeGe: space group P2_13, 8 atoms in the primitive cell, 12.67 Å³ per atom, 8.42 g/cm³", "Neighbours: Fe has 7 Ge (1 at 2.37, 3 at 2.44 and 3 at 2.62 Å) and 6 Fe at 2.86 Å. Ge has 7 Fe (1 at 2.37, 3 at 2.44 and 3 at 2.62 Å). The shortest Ge–Ge distance is 2.89 Å.", "Formation energy: 0.081 eV per atom, from ferromagnetic bcc Fe (space group Im-3m) and Ge (space group Fd-3m).", "Magnetism: undecided, since the lowest states are too close to rank with confidence. One has a net moment of 1.0 μB per formula unit, and the results here are for another, which is antiferromagnetic, with no net moment. Spins are opposed in 1/3 of the Fe–Fe pairs at 2.86 Å. The moments within atomic spheres, whose radii are about 0.4 of each atom's shortest bond and so grow with it, are Fe ±1.98 and ±1.87; Ge ±0.08 and 0.00 μB.", "This is the lowest state found from 16 collinear starts. On the structure relaxed from parallel spins, rougher runs with fewer k-points give the states these energies in meV per Fe, by the share of Fe–Fe pairs that are opposed: parallel, 0; half at 2.88 Å, half at 4.30 Å and half at 4.50 Å, +2.1; this order (1/3 at 2.88 Å, 2/3 at 4.30 Å and 1/3 at 4.50 Å), +3.8; 1/3 at 2.88 Å, 1/3 at 4.30 Å and 2/3 at 4.50 Å, +7.7. With each relaxed and with the full k-points, this state lies 17.3 meV per Fe below parallel spins. The list leaves out further states, from +15.3 up.", "This order strains the crystal by up to 2.0% and shifts atoms by up to 0.07 Å, which is averaged out in the structure above.", "Band gap (r²SCAN+rVV10): none, so it is a metal. The density of states at the Fermi level, averaged over about 0.1 eV, is 0.39 per eV per atom."]}, "run_times": {"this_calculation": ["r²SCAN+rVV10 single point, 6 runs (8 atoms): from 13 s (432 k-points, light settings) to 41 s (864 k-points, spin-polarised) on 4 vCPUs (AMD EPYC), summing to 2.2 min.", "r²SCAN+rVV10 single point, 20 runs (spin-polarised): from 8 s (8 atoms, 250 k-points, light settings) to 44 s (16 atoms, 432 k-points) on 16 vCPUs, summing to 6.7 min.", "r²SCAN+rVV10 relaxation, 5 runs (spin-polarised): from 13 s (8 atoms, 432 k-points, 10 steps) to 2.2 min (16 atoms, 180 k-points, 8 steps) on 16 vCPUs, summing to 5.2 min.", "r²SCAN+rVV10 single point with band energies (16 atoms, 432 k-points, bands at 304 k-points, spin-polarised): 3.1 min on 16 vCPUs (AMD EPYC).", "Together these used 4.1 vCPU-hours."]}}